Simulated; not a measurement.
{"formula": "Sr2AgZn3Sn4", "space_group": "P-4m2", "property": "Mössbauer parameters", "of": {"nucleus": "119Sn"}, "method": {"name": "r²SCAN", "program": "dft", "known_error": "In our tests its isomer shifts missed 27 measured ones by 0.12 mm/s on average, and its splittings were typically a quarter off, and too large for tin(II)."}, "notes": ["The parameters are for atoms at rest. Velocities are for the γ ray of 23.87 keV. The splitting has the sign of eQVzz, for the excited level's tabulated quadrupole moment Q of −132 mb (Stone, IAEA, INDC(NDS)-0833, 2021). A site's number counts its element's sites in the structure's order.", "The isomer shift is against CaSnO₃ or SnO₂, from the density at the nucleus by a straight line that is fitted to the measured shifts of 27 sites. How well it ranks similar crystals hasn't been tested.", "Spin–orbit coupling is left out, which can move the gradients at and beside Sn. In our tests it moved some heavy elements' by next to nothing, and Bi's in Bi₂Se₃ by over half."], "values": {"sites": {"Sn1": {"isomer_shift_mm_per_s": 2.28, "quadrupole_splitting_mm_per_s": 1.4, "Vzz_1e21_V_per_m2": -16.9, "asymmetry": 0, "Vzz_axis": "along c"}, "Sn2": {"isomer_shift_mm_per_s": 2.3, "quadrupole_splitting_mm_per_s": 1.5, "Vzz_1e21_V_per_m2": -18.1, "asymmetry": 0, "Vzz_axis": "along c"}, "Sn3": {"isomer_shift_mm_per_s": 1.8, "quadrupole_splitting_mm_per_s": -0.16, "Vzz_1e21_V_per_m2": 1.89, "asymmetry": 0.01, "Vzz_axis": "at right angles to c"}}, "mean_isomer_shift_mm_per_s": 2.05}, "structure": {"cell": {"a": 4.622, "c": 11.507}, "sites": [["Sr", "2g", 0, 0.5, 0.2436], ["Ag", "1a", 0, 0, 0], ["Zn", "1b", 0.5, 0.5, 0], ["Zn", "2g", 0, 0.5, 0.6388], ["Sn", "1c", 0.5, 0.5, 0.5], ["Sn", "1d", 0, 0, 0.5], ["Sn", "2g", 0, 0.5, 0.8658]], "relaxed_in": "r²SCAN", "starting_structure": "a calculated one from the Alexandria database"}, "ground_state": {"method": "r²SCAN", "program": "dft", "energy_above_hull_meV_per_atom": 2, "magnetic_order": "none"}, "notes_on_the_results": {"notes": ["By Löwdin's projections, Sn1's valence shell holds 1.59 s and 3.10 p electrons, of which the p orbital along the axis of Vzz holds 1.25 electrons, and the two across it 0.92 each on average; Sn2's valence shell holds 1.59 s and 3.09 p electrons, of which the p orbital along the axis of Vzz holds 1.26 electrons, and the two across it 0.92 each on average; Sn3's valence shell holds 1.49 s and 3.56 p electrons, of which the p orbital along the axis of Vzz holds 1.20 electrons, and the two across it 1.18 each on average. These counts move charge from anions to cations, so they compare only between sites with like neighbours, and to about 0.03 electron. In our tests such counts followed large changes of a gradient, but not always those of about 10%. In a few test crystals an s electron was worth about +3.6 mm/s of shift, and a p electron −0.4."]}, "run_times": {"this_property": ["r²SCAN single point with electric field gradients, 2 runs (10 atoms): 18 s (768 k-points) and 31 s (1,620 k-points) on 16 vCPUs (AMD EPYC).", "r²SCAN single point (10 atoms, 384 k-points): 47 s on 4 vCPUs (AMD EPYC).", "Together these used 16 vCPU-minutes."]}}